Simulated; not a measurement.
{"formula": "Mg13Al16", "space_group": "I-43m", "property": "electric field gradients and quadrupole couplings", "method": {"name": "r²SCAN", "program": "dft", "known_error": "In our tests on 74 crystals, 83 quadrupole couplings of various elements lay typically 10% from the measured ones, and within 25% four times in five, though small ones can be far off."}, "notes": ["The gradients are for atoms at rest. Vzz is the tensor's principal value of largest size. A coupling is the size of eQVzz/h, for the isotope's tabulated quadrupole moment Q (Stone, IAEA, INDC(NDS)-0833, 2021). A site's number counts its element's sites in the structure's order."], "caution": "Some of these results are doubtful; see the notes after them.", "values": {"sites": {"Mg1": {"Vzz_1e21_V_per_m2": 0.0}, "Mg2": {"Vzz_1e21_V_per_m2": 0.4, "asymmetry": 0.05, "isotope": "25Mg", "quadrupole_coupling_size_MHz": 1.93, "highest_NQR_line_MHz": 0.578}, "Al1": {"Vzz_1e21_V_per_m2": -0.71, "asymmetry": 0.0, "Vzz_axis": "along ⟨111⟩ (towards a neighbouring Mg)", "isotope": "27Al", "quadrupole_coupling_size_MHz": 2.53, "highest_NQR_line_MHz": 0.759}, "Al2": {"Vzz_1e21_V_per_m2": -0.44, "asymmetry": 0.0, "Vzz_axis": "at 55° to its shortest bond (to Al)", "isotope": "27Al", "quadrupole_coupling_size_MHz": 1.57, "highest_NQR_line_MHz": 0.471}}}, "structure": {"cell": {"a": 10.359}, "sites": [["Mg", "2a", 0, 0, 0], ["Mg", "24g", 0.1415, 0.1415, 0.4486], ["Al", "8c", 0.162, 0.162, 0.162], ["Al", "24g", 0.0902, 0.0902, 0.7248]], "relaxed_in": "r²SCAN", "starting_structure": "a calculated one from the Alexandria database"}, "ground_state": {"method": "r²SCAN", "program": "dft", "energy_above_hull_meV_per_atom": 45, "magnetic_order": "none"}, "notes_on_the_results": {"notes": ["At Al1, a coarser mesh of k-points changes the gradient by 12%.", "At Al2, a coarser mesh of k-points changes the gradient by 8%.", "By Löwdin's projections, Al1's p orbital along the axis of Vzz holds 0.87 electrons, and the two across it 0.72 each on average; Al2's p orbital along the axis of Vzz holds 0.89 electrons, and the two across it 0.93 each on average. These counts move charge from anions to cations, so they compare only between sites with like neighbours, and to about 0.03 electron. In our tests an imbalance of under 0.2 electron followed the gradient poorly.", "At Mg2, a coarser mesh of k-points may change the gradient by up to a quarter, or by 0.04 × 10²¹ V/m² where it is small."]}, "run_times": {"this_property": ["r²SCAN single point with electric field gradients (29 atoms, 6×6×6 k-mesh): 11 s on 16 vCPUs (AMD EPYC).", "r²SCAN single point with electric field gradients (29 atoms, 5×5×5 k-mesh): 17 s on 4 vCPUs (AMD EPYC).", "r²SCAN single point (29 atoms, 6×6×6 k-mesh): 11 s on 16 vCPUs (AMD EPYC).", "Together these used 7.0 vCPU-minutes."]}}